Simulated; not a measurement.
{"formula": "ScAu2Al", "space_group": "Fm-3m", "property": "Raman spectrum", "method": {"name": "harmonic modes at Γ, from force constants by perturbation theory in r²SCAN", "program": "The DFT code, with our own scripts for the modes and their symmetries", "known_error": "In our tests on 8 metals, half of 23 measured Raman lines were met within 2.1%, but three were 13 to 15% off."}, "notes": ["The lines' areas aren't calculated.", "The k-points can move a metal's low modes far: in our tests a denser mesh raised one by half in one metal, and made a large imaginary one real in another.", "The values leave out spin–orbit coupling."], "caution": "Some of these results are doubtful; see the notes after them.", "values": {"lines_allowed_by_symmetry": 1, "strongest_line_cm-1": 62, "strongest_line_percent_of_area": null, "strongest_line_efficiency_1e-9_per_cm_per_sr": null, "total_efficiency_1e-9_per_cm_per_sr": null, "lines": [{"frequency_cm-1": 62, "symmetry": "T2g", "kinetic_energy_and_motion": "Au 100%"}], "optical_modes_by_where_symmetry_allows_them": {"Raman": "T2g", "infrared": "2T1u"}}, "structure": {"cell": {"a": 6.549}, "sites": [["Sc", "4a", 0, 0, 0], ["Au", "8c", 0.25, 0.25, 0.25], ["Al", "4b", 0.5, 0.5, 0.5]], "relaxed_in": "r²SCAN", "starting_structure": "a calculated one from the Materials Project"}, "ground_state": {"method": "r²SCAN", "program": "dft", "energy_above_hull_meV_per_atom": 30, "magnetic_order": "none"}, "notes_on_the_results": {"notes": ["In r²SCAN the crystal has no gap, so any laser would be in resonance.", "A separate calculation of its harmonic spectrum, by frozen waves, found no imaginary mode at its own wavevectors."]}, "run_times": {"this_property": ["r²SCAN DFPT Γ-point phonons with their ground state (4 atoms, 14×14×14 k-mesh): 89 s on 16 vCPUs (AMD EPYC)."]}}